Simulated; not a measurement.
{"formula": "CsTmO2", "space_group": "R-3m", "property": "relaxed structure and formation energy", "method": {"name": "r²SCAN", "program": "our DFT code", "known_error": "On compounds of trivalent lanthanides with 4f in the core in our tests, it missed measured volumes by 1.5% and five formation enthalpies by 0.1 eV per atom on average. Its competing phases and elements may have used any of our builds. Put on one zero, their energies agreed within 0.13 meV per atom in nine of ten, but about one magnetic run in fifty ended in another state."}, "notes": ["A learned potential took the relaxation's first steps, and DFT finished it. No distortion of lower symmetry was looked for, except any that an order of spins or orbitals brings, so the crystal may be unstable against one.", "The hull is built from a list of measured and predicted phases of these elements, in the same method. Most of those were relaxed by a learned potential and then loosely by DFT, which in a few left the potential's cell as it was.", "The formation energy is relative to bcc Cs, hcp Tm (taken without spin, though weak 5d moments would lower that metal by about 25 meV per atom in r²SCAN with 4f frozen) and O₂ molecules.", "Tm is calculated as trivalent, with its 4f electrons held in the core, so their moment and levels are left out. Its PAW file is pslibrary's, regenerated with an added f projector that was set by agreement with VASP.", "Holding 4f in the core leaves false steps in formation energy from one lanthanide to the next. In our tests against measurement, and relative to La₂O₃, the sesquioxides in plain r²SCAN are bound too weakly by 0.4 eV for each Pr, 0.25 for Nd and 0.1 for Sm, and too strongly by up to 0.1 for Tb to Er and 0.2 for Tm. Gd's and Lu's, with 4f in the valence, are 0.15 and 0.2 too weak on that scale. The steps are smaller in alloys. The energy above the hull mostly cancels these steps. A frozen 4f shell overstates the lanthanides' contraction. In our r²SCAN tests against measured cells, insulators' volumes were typically 2% too large with Pr or Nd and 1 to 2% too small with Dy to Tm, against 0.5% too large with Y, La or Lu. Tm's empty 4f level may really lie below the conduction band, and narrow the gap.", "The gap in r²SCAN is usually too narrow, unless a real 4f level lies inside it."], "structure": {"cell": {"a": 3.471, "c": 20.444}, "sites": [["Cs", "3a", 0, 0, 0], ["Tm", "3b", 0, 0, 0.5], ["O", "6c", 0, 0, 0.2205]], "relaxed_in": "r²SCAN", "before_relaxation": {"source": "a calculated one from the Alexandria database", "space_group": "R-3m", "cell": {"a": 3.504, "c": 20.588}, "sites": [["Cs", "3a", 0, 0, 0], ["Tm", "3b", 0, 0, 0.5], ["O", "6c", 0, 0, 0.2206]]}}, "values": {"formation_energy_eV_per_atom": -2.952, "energy_above_hull_meV_per_atom": 0, "band_gap_eV": 3.01, "gap_is_direct": false, "least_direct_gap_eV": 3.22, "density_g_per_cm3": 7.8, "volume_Å3_per_atom": 17.77, "magnetic_order_without_4f_moments": "none", "dimensions_of_bonding": 3, "is_polar": false, "nearest_neighbours_Å": {"Tm–O": 2.29, "Cs–O": 3.06}, "neighbours": {"Cs": "6 O at 3.06 Å", "Tm": "6 O at 2.29 Å [TmO₆ octahedron, angles 81 to 99°]", "O": "3 Tm at 2.29 Å and 3 Cs at 3.06 Å"}, "shortest_distances_of_other_pairs_Å": {"Cs–Cs": 3.47, "Tm–Tm": 3.47, "Cs–Tm": 3.95}, "lowest_mixture_of_other_formulas": [{"formula": "CsTm3O5", "space_group": "Pnma", "share_of_atoms": 0.643, "formation_energy_eV_per_atom": -3.542, "structure_is_by_analogy": true}, {"formula": "Cs5TmO4", "space_group": "P2_1/c", "share_of_atoms": 0.357, "formation_energy_eV_per_atom": -1.863, "structure_is_by_analogy": true}], "energy_above_that_mixture_meV_per_atom": -9}, "notes_on_the_results": {"notes": ["Through its 6 O, Tm shares edges with 6 Tm. That count leaves out Cs.", "Another structure of this formula, one from the Materials Project in space group P6_3/mmc, lies 4 meV per atom below the crystal, which counts as a tie, and has nearly the same volume.", "The relaxed crystal is itself among the listed phases, one built by analogy with a form of RbTmO₂.", "No moments survive from a start with parallel spins.", "The band gap is indirect, from Γ to the zone-boundary point k = (0, 0.5, 1). The least direct gap lies at the zone-boundary point k = (0, 0.5, 1). Here k is in the reciprocal axes of the conventional cell."]}, "run_times": {"relaxation_and_ground_state": ["The learned potential PET-OMat, first guess at the structure, which DFT may not use (4 atoms): 11 s on 4 vCPUs (AMD EPYC).", "Our DFT code, r²SCAN single point, 2 runs (4 atoms): 10 s (196 k-points, spin-polarised) and 10 s (578 k-points) on 4 vCPUs (Intel Xeon).", "Our DFT code, r²SCAN relaxation (4 atoms, 196 k-points, 6 steps): 11 s on 4 vCPUs (Intel Xeon).", "Our DFT code, r²SCAN single point with band energies, 2 runs (4 atoms, 196 k-points): 9 s (bands at 22 k-points) and 10 s (bands at 95 k-points) on 4 vCPUs (Intel Xeon).", "Together these used 4.1 vCPU-minutes."]}}